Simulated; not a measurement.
{"formula": "Cd3BeTe4", "space_group": "I-42m", "property": "point defect", "of": {"defect": "Li on Be's site"}, "method": {"name": "r²SCAN+rVV10 supercell at one k-point, searched from several starting structures in PBEsol, corrected for its size, and set against HSE06's band edges", "program": "VASP 6.6.1, with our DFT code for the band edges and the permittivity, and pydefect 0.10.1 for the correction", "known_error": "Twenty-four acceptors' levels were 0.26 eV from measured ones on average, and mostly too deep; formation energies were 0.5 eV off for Schottky and Frenkel pairs, nearly all in halides, and a like calculation of neutral oxygen vacancies was 0.8 eV off."}, "notes": ["Charges from +1 to −1 were calculated, in a supercell of 48 atoms whose images lie 11.8 Å apart. There, at one mean-value k-point, away from Γ, VASP relaxed eight defect structures with PBEsol, and then, with r²SCAN+rVV10, the best at each charge that the defect held. A relaxation stops, often at its first step in the second functional, once it is predicted to gain under 4 meV more in the first or 8 meV in the second, and that gain is counted. One that runs out of steps may have up to 50 meV left. The size correction (after Kumagai and Oba) uses a static permittivity of 10.1 to 10.4 by axis.", "The remaining notes are on the crystal's structure and ground state.", "The gap in r²SCAN+rVV10 is typically 20 to 30% too narrow, by our tests.", "With spin–orbit coupling a gap in r²SCAN+rVV10 is usually too narrow, so it needn't be nearer the real one than the gap without."], "caution": "Some of these results are doubtful; see the notes after them.", "values": {"host_band_gap_eV": 2.07, "stable_charges": [0, -1], "transition_levels": [{"charges": "0/-1", "above_valence_band_eV": 0.12, "below_conduction_band_eV": 1.94, "kind": "probably a shallow acceptor"}], "formation_energy_with_fermi_level_at_valence_band_top_eV": {"0": 0.94, "-1": 1.06}, "formation_energy_with_fermi_level_in_mid_gap_eV": 0.03, "growth_for_these_energies": {"favours_the_defect": "most", "chemical_potentials_from_elements_at_0_K_eV": {"Li": -1.77, "Be": -0.92}, "in_equilibrium_with": ["the phases into which the crystal would decompose, in its place", "elemental Te", "solid BeTe from the Materials Project", "solid Li₂Te from the Materials Project"]}, "unpaired_electrons": {"0": 1, "-1": 0}}, "structure": {"cell": {"a": 6.305, "c": 12.496}, "sites": [["Cd", "2a", 0, 0, 0], ["Cd", "4d", 0, 0.5, 0.25], ["Be", "2b", 0, 0, 0.5], ["Te", "8i", 0.2248, 0.2248, 0.3857]], "relaxed_in": "r²SCAN+rVV10", "starting_structure": "a calculated one from the Alexandria database"}, "ground_state": {"method": "r²SCAN+rVV10", "program": "our DFT code", "energy_above_hull_meV_per_atom": 15, "magnetic_order": "none"}, "notes_on_the_results": {"notes": ["Aligned by the mean electrostatic potential, HSE06's valence-band top lies 0.23 eV below r²SCAN+rVV10's, and its conduction-band bottom 0.16 eV above r²SCAN+rVV10's, whose gap is 1.67 eV with the supercell's settings. These values leave out spin–orbit coupling, which narrows the ground state's gap by 0.27 eV. Unless it is said below, a deep level stays put while those edges move, so its depth changes by that edge's shift.", "At a charge of 0 the hole has a wide orbital made of the band's own states, so that hole's energy is counted from the valence-band top, and moves with it from r²SCAN to HSE06.", "At a charge of −1, it has 4 Te at 2.64 Å, where Be had 4 Te at 2.46 Å. At a charge of 0, with one unpaired electron, it has 4 Te at 2.65 Å, where Be had 4 Te at 2.46 Å.", "These energies put the crystal 15 meV per atom above its competing phases of other formulas, which is within the functional's error, so it is taken as level with them, which narrows the chemical potentials' range or fixes them.", "With the Fermi level less than 1.00 eV below the conduction-band bottom its energy is below zero, so it would form until it had pushed the Fermi level back.", "The level (0/−1) is probably shallow, since nearly all of its depth is the correction for the cell's size. Only the nearest neighbours are listed, so longer bonds may be left out."]}, "run_times": {"this_property": ["Our DFT code, r²SCAN single point, 2 runs (8 atoms): 8 s (36 k-points) and 11 s (147 k-points) on 4 vCPUs (AMD EPYC).", "Our DFT code, r²SCAN single point with band energies, 2 runs (8 atoms, 36 k-points): 7 s (bands at 3 k-points) and 16 s (bands at 39 k-points) on 4 vCPUs (AMD EPYC).", "Our DFT code, HSE06 single point with band energies (8 atoms, 75 k-points, bands at 2 k-points): 69 s on 16 vCPUs (AMD EPYC).", "Our DFT code, r²SCAN single point with band energies (8 atoms, 75 k-points, bands at 4 k-points): 9 s on 4 vCPUs (AMD EPYC).", "Our DFT code, r²SCAN DFPT Γ-point phonons, permittivity and Born charges with their ground state (8 atoms, 75 k-points, 6×6×6 k-mesh for the density and further k-points of its own for the field's response): 51 s on 16 vCPUs (AMD EPYC).", "pydefect, finite-size charge corrections, 7 runs: 2 s each on 4 vCPUs (AMD EPYC), summing to 14 s.", "Its runs, timed or not, include those on the perfect crystal, and any on an element, but not those behind its hull of competing phases."]}}